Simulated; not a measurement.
{"step": "H in the O vacancy + H on a nearby anion → the vacancy + H₂, in a cell of charge +2", "site": "a vacancy of O", "place": "4.8 Å into the amorphous Al₂O₃ from interface 1, the Ga face, (0001), of Al₀.₂₅Ga₀.₇₅N under Al₂O₃", "stack": "Al₂O₃ on Al₀.₂₅Ga₀.₇₅N(0001)", "series": ["the reactions of one O vacancy (at O207, a vacancy of O) in a stack of Al₂O₃ on Al₀.₂₅Ga₀.₇₅N(0001), by the reagent", "the step H in the O vacancy + H on a nearby anion → the vacancy + H₂, in a cell of charge +2, at the O vacancy of amorphous Al₂O₃ in a stack of Al₂O₃ on Al₀.₂₅Ga₀.₇₅N(0001), by its depth at interface 1, the Ga face, (0001), of Al₀.₂₅Ga₀.₇₅N under Al₂O₃", "H in the O vacancy + H on a nearby anion → the vacancy + H₂, in a cell of charge +2, at the vacancy that O207 leaves in a stack of Al₂O₃ on Al₀.₂₅Ga₀.₇₅N(0001), and in stacks of the same bonding, by the channel's share of Al"], "model": "The clean cell has 285 atoms and is 11.5 × 11.5 Å in the plane. It repeats 13 Å of Al₀.₂₅Ga₀.₇₅N and 11 Å of amorphous Al₂O₃, with no vacuum. The cell is a periodic stack of 13 Å of Al₀.₂₅Ga₀.₇₅N(0001), at GaN's r²SCAN lattice in the plane, and 11 Å of amorphous Al₂O₃, of about 3.2 g/cm³. The alloy's Al atoms lie at random, while its band edges are those of an ordered crystal. The channel's two faces have 12 N–Al, 10 Ga–O, 4 Al–O, 3 N–H and 1 Ga–H bonds. The film has just enough oxygen to close every shell. The learned potentials NEP89 and PET-MAD melted the film and cooled it over about 110 ps, with restraints that kept the faces' chosen bonds, the layers and a small dipole, and hindered its crystallising. It was chosen from several such quenches for a clean gap and a weak field in the channel, in r²SCAN, as Al₂O₃ on GaN(0001), whose elements were then changed. r²SCAN made and undid 24 defects in it, to let it settle, and relaxed its atoms and its period. A real interface has many local structures, and this is only one model. The disorder of so small a cell leaves a built-in field of about 0.6 V/nm in the film, in HSE06, which shifts its levels with depth. The Al₂O₃ has partly ordered, following the crystal, with its O in five planes, so it is no true glass, though its band edges are taken as the glass's.", "method": "Plane-wave PAW DFT in our DFT code, with waves that fade out about a cutoff of 510 eV and end at 561, the one k-point (¼, ¼, ¼) and 0.01 eV of Gaussian smearing. A model of springs sketched routes for this step, with its possible partners and the sides from which they meet. A learned potential followed those, and proposed 4 routes. The meta-GGA r²SCAN took a single point at each one's top, and relaxed the ends of the lowest 2, with all atoms free in a fixed lattice. It ran a climbing-image nudged elastic band of five inner images on 2 of them, and the one with about the lowest top is given, with a preference for the named bonds and for low ends. That path dipped under an end, so it was run again from the dip. The screened hybrid HSE06 then relaxed that route's ends and band again. The values in the double range-separated hybrid HISS are single points on HSE06's structures. A charge's periodic images are removed by this study's own solution of Komsa and Pasquarello's model for layered dielectrics. A band edge is the bulk's in the same functional, lined up by the potential in its layer. Every functional's start, top and end were solved with a search for lower electronic states. This is one step at one site of one model, and another mechanism can be lower. The energies have no vibrations, tunnelling or temperature.", "known_errors": "Against 10 measured activation energies of H₂'s reaction with dangling bonds and of the H's loss, with zero-point terms, HSE06 was 0.35 eV off on average (16% of their size). That missed our marks, but beat predicting no change between like cases. The others' mean misses were: HISS 0.36 eV (17%), r²SCAN 0.39 eV (18%). At the Si and Ge of a channel, its barriers counted from H₂ in the gas were on average 0.33 eV too low (21%), and its energies to free an H atom 0.48 eV too high (18%). Some of the measured barriers count from H₂ dissolved in the oxide, which could move that first error by 0.1 eV (6%) either way. Those are all in Si, SiGe, SiC or SiO₂, and no other material's, passivant's or step's energy was checked. In 162 cases drawn at random, a wider search from another seed found a top over 0.1 eV lower in r²SCAN for 11, by up to 1.05 eV (65% of its barrier). In 124 cases, VASP's r²SCAN barrier on the same structures differed by 0.01 eV on average (0.9%).", "notes": ["The two paths differ in whether Al231–O284 and Al283–O284 change, so some of the functionals' spread may come from that."], "conventions": "The reaction energy is the end's less the start's. Each is this route's own local minimum, with the reactants or the products side by side, and their lowest form can lie well under it. Atoms keep their numbers in the clean stack, but for added ones and the site's own H, which follow those, and z runs across the layers. Each near atom is given in one periodic image, so a bond may cross the cell's edge. An IAO charge is an atom's charge in our DFT code's intrinsic atomic orbitals. This thin cell's gap is wider than the bulk's, so it can hold a carrier on atoms that it would leave in a thick layer.", "bonds_in_HSE06": {"broken": ["O181–Al209", "O217–H287", "Al218–H286", "Al224–O245"], "formed": ["O180–Al283", "O217–Al224", "O238–Al279", "H286–H287"]}, "barrier_eV": {"HSE06": 1.22, "HISS": 1.35, "r²SCAN": 1.04}, "reverse_barrier_eV": {"HSE06": 0.32, "HISS": 0.43, "r²SCAN": 0.25}, "reaction_energy_eV": {"HSE06": 0.9, "HISS": 0.92, "r²SCAN": 0.79}, "agreement_of_the_functionals": {"spread_of_the_barrier": "0.31 eV, or 25% of HSE06's barrier", "all_give_the_reaction_energy_one_sign": true}, "paths": {"HSE06": {"distance_along_it_angstrom": [0.0, 0.93, 2.05, 2.96, 3.95, 4.44, 5.38], "uncorrected_energy_eV": [0.0, 0.04, 0.22, 1.15, 0.89, 0.85, 0.83], "lengths_angstrom": {"Al174–H286": [3.53, 3.57, 3.68, 3.4, 3.78, 3.81, 3.25], "Al178–H286": [2.77, 2.85, 2.97, 3.2, 2.8, 2.77, 3.42], "O180–Al283": [2.49, 2.42, 2.09, 2.05, 2.04, 2.07, 2.07], "O181–Al209": [2.08, 2.14, 2.36, 2.49, 2.53, 2.53, 2.53], "O217–Al224": [3.06, 2.82, 2.33, 1.98, 1.87, 1.88, 1.87], "O217–H287": [0.97, 0.96, 0.97, 1.46, 2.37, 2.58, 2.89], "Al218–H286": [1.59, 1.61, 1.62, 1.91, 2.05, 2.02, 2.04], "Al224–O245": [1.94, 2.0, 2.53, 2.87, 2.94, 2.95, 2.96], "O238–Al279": [2.56, 2.52, 2.27, 2.17, 2.16, 2.16, 2.16], "H286–H287": [2.5, 1.92, 1.8, 0.9, 0.76, 0.76, 0.76]}}, "r²SCAN": {"distance_along_it_angstrom": [0.0, 0.97, 1.87, 2.84, 3.69, 4.19, 4.99], "uncorrected_energy_eV": [0.0, 0.02, 0.15, 0.97, 0.79, 0.74, 0.72], "lengths_angstrom": {"Al174–H286": [3.52, 3.59, 3.66, 3.4, 3.75, 3.74, 3.24], "Al178–H286": [2.77, 2.85, 2.95, 3.2, 2.84, 2.89, 3.46], "O180–Al283": [2.47, 2.35, 2.11, 2.05, 2.04, 2.04, 2.03], "O181–Al209": [2.09, 2.15, 2.35, 2.5, 2.53, 2.54, 2.54], "O217–Al224": [3.05, 2.78, 2.43, 1.97, 1.88, 1.87, 1.87], "O217–H287": [0.97, 0.96, 0.97, 1.48, 2.25, 2.54, 2.87], "Al218–H286": [1.6, 1.61, 1.62, 1.91, 2.02, 2.02, 2.05], "Al224–O245": [1.95, 2.02, 2.39, 2.86, 2.92, 2.94, 2.94], "Al231–O284": [2.03, 2.22, 2.62, 2.62, 2.58, 2.55, 2.57], "O238–Al279": [2.55, 2.49, 2.28, 2.16, 2.15, 2.15, 2.15], "Al283–O284": [2.46, 2.2, 2.05, 2.03, 2.06, 2.08, 2.09], "H286–H287": [2.48, 1.92, 1.79, 0.9, 0.76, 0.76, 0.76]}}}, "hydrogen's_vibrations_in_r²SCAN": {"moving_atoms_with_all_others_held": ["H286", "H287"], "harmonic_modes_per_cm": {"start": [664, 706, 807, 1064, 1824, 3330], "top": [331, 590, 695, 1131, 1225, 2185], "end": [271, 328, 409, 627, 929, 4109]}, "note": "The top's unstable mode needs atoms that are held here, so it isn't among these, and the top's zero-point term keeps a mode too many.", "zero_point_energy_to_add_eV": {"barrier": {"H": -0.139, "D": -0.098}, "reverse_barrier": {"H": -0.032, "D": -0.023}, "reaction_energy": {"H": -0.107, "D": -0.076}}}, "rates": {"about": "Estimates as (kT/h) exp(−barrier/kT), with any zero-point term above, and with no entropy or tunnelling. They are for atoms that already lie as at that end, so the supply of a reactant isn't in them. A barrier under 0.15 eV has none, nor has a path with no top between its ends, or an end that is held or that lies over a dip. The isotope ratio is from the harmonic partition functions of the modes above. An error of 0.1 eV is a factor of 18 at 125 °C, and of 6 at 400 °C.", "forward at 125 °C": {"log10_per_second": {"HSE06": -0.8, "HISS": -2.4, "r²SCAN": 1.5}, "spread_in_decades": 3.9, "rate_over_that_with_D_for_every_moving_H": 2.8}, "forward at 400 °C": {"log10_per_second": {"HSE06": 5.1, "HISS": 4.1, "r²SCAN": 6.4}, "spread_in_decades": 2.3, "rate_over_that_with_D_for_every_moving_H": 1.7}, "reverse at 125 °C": {"log10_per_second": {"HSE06": 9.3, "HISS": 7.9, "r²SCAN": 10.2}, "spread_in_decades": 2.3, "rate_over_that_with_D_for_every_moving_H": 1.7}, "reverse at 400 °C": {"log10_per_second": {"HSE06": 11.0, "HISS": 10.2, "r²SCAN": 11.5}, "spread_in_decades": 1.3, "rate_over_that_with_D_for_every_moving_H": 1.5}}, "electrons_in_HSE06": {"gap of Al₀.₂₅Ga₀.₇₅N, eV": 3.71, "start": {"iao_charges": {"H286": -0.26, "H287": 0.38, "Al174": 1.33, "Al218": 1.16, "Al178": 1.37, "O217": -0.81}}, "top": {"iao_charges": {"H286": -0.19, "H287": 0.25, "Al174": 1.32, "Al218": 1.35, "Al178": 1.36, "O217": -0.84}, "localised orbitals over the valence edge of Al₀.₂₅Ga₀.₇₅N": [{"eV": 4.67, "spin": "both", "filling": 0.0, "largest_shares": {"Al218": 0.14, "H286": 0.1, "H287": 0.1, "O217": 0.04}}]}, "end": {"iao_charges": {"H286": 0.12, "H287": 0.03, "Al174": 1.32, "Al218": 1.38, "Al178": 1.36, "O217": -0.92}}}, "ends_in_HSE06": {"start": [{"atom": "H286", "bonds_angstrom": {"Al218": 1.594}}, {"atom": "H287", "bonds_angstrom": {"O217": 0.971}}, {"atom": "Al174", "bonds_angstrom": {"O169": 1.785, "O206": 1.798, "O217": 1.837, "O181": 1.904, "O238": 1.956}}, {"atom": "Al218", "bonds_angstrom": {"H286": 1.594, "O278": 1.738, "O175": 1.822, "O274": 1.829}, "bond_angles_degrees": [102.4, 108.9, 110.1, 110.3, 112.4, 112.5]}, {"atom": "Al178", "bonds_angstrom": {"O197": 1.756, "O170": 1.792, "O281": 1.835, "O263": 1.884}, "bond_angles_degrees": [85.1, 95.6, 103.7, 109.5, 124.7, 141.3]}, {"atom": "O217", "bonds_angstrom": {"H287": 0.971, "Al209": 1.752, "Al174": 1.837}, "bond_angles_degrees": [99.0, 120.8, 129.0]}], "end": [{"atom": "H286", "bonds_angstrom": {"H287": 0.763}}, {"atom": "H287", "bonds_angstrom": {"H286": 0.763}}, {"atom": "Al174", "bonds_angstrom": {"O169": 1.755, "O206": 1.816, "O181": 1.844, "O217": 1.85, "O238": 2.026}}, {"atom": "Al218", "bonds_angstrom": {"O278": 1.7, "O274": 1.733, "O175": 1.734}, "bond_angles_degrees": [109.4, 115.9, 123.6]}, {"atom": "Al178", "bonds_angstrom": {"O197": 1.759, "O170": 1.774, "O281": 1.837, "O263": 1.848}, "bond_angles_degrees": [86.9, 95.5, 104.5, 110.9, 130.0, 131.2]}, {"atom": "O217", "bonds_angstrom": {"Al209": 1.714, "Al174": 1.85, "Al224": 1.874}, "bond_angles_degrees": [96.7, 102.9, 138.6]}]}, "near_atoms_in_HSE06_angstrom": {"start": {"H287": [-0.77, -0.81, 0.88], "H286": [0.41, 1.21, -0.02], "O217": [-0.98, -1.26, 0.05], "O206": [0.34, -1.0, -2.16], "Al224": [0.85, -1.81, 2.44], "O205": [-0.49, -0.46, 2.48], "Al174": [0.3, -2.23, -0.85], "Al218": [1.78, 1.99, -0.21], "Al209": [-2.39, -2.21, -0.37], "O169": [1.26, -2.25, 0.65], "Al273": [-0.21, 1.36, 2.77], "O234": [-2.49, -1.45, -2.0], "O281": [-0.6, 2.79, 1.71], "O175": [3.16, 1.02, 0.47], "O215": [1.57, 1.75, 2.51], "O278": [2.11, 2.36, -1.87], "O177": [3.06, -0.13, -1.85], "Al178": [-1.59, 3.12, 0.2], "O197": [-1.52, 2.97, -1.55], "O233": [-3.73, -1.08, 0.17], "O170": [-2.96, 2.07, 0.67], "Al195": [-2.36, -0.37, 3.03], "O181": [-1.06, -3.46, -1.38], "O274": [1.74, 3.65, 0.56], "O172": [-0.04, -3.52, 2.55], "O239": [-2.23, -3.66, 0.74], "O238": [1.68, -3.38, -1.62], "Al283": [2.52, -3.44, 0.03], "O245": [0.93, -1.93, 4.37], "Al248": [-1.1, 4.34, 2.47], "O263": [-1.41, 4.93, 0.68], "O193": [-2.81, 3.92, 2.67], "Al279": [3.67, -3.47, -3.23], "O180": [4.35, -3.84, -1.6]}, "top, those over 0.1 Å from the start": {"H287": [0.0, 0.0, 0.0], "H286": [0.39, 0.81, -0.06], "O217": [-0.54, -1.34, 0.22], "O206": [0.4, -1.11, -2.23], "Al224": [0.64, -1.68, 1.77], "O205": [-0.51, -0.35, 2.53], "Al174": [0.48, -2.45, -1.01], "Al218": [1.87, 2.02, -0.15], "Al209": [-2.16, -1.94, -0.11], "O169": [1.56, -2.43, 0.37], "O234": [-2.36, -1.37, -1.79], "O215": [1.54, 1.8, 2.42], "Al178": [-1.72, 3.21, 0.22], "O233": [-3.64, -0.97, 0.26], "O170": [-3.05, 2.14, 0.7], "O181": [-0.87, -3.62, -1.43], "O172": [0.01, -3.38, 2.37], "O239": [-2.16, -3.56, 0.7], "O238": [1.83, -3.57, -1.83], "Al283": [2.88, -3.65, -0.07], "O245": [0.88, -1.89, 4.63], "Al279": [3.53, -3.51, -3.17], "O180": [4.3, -3.77, -1.55]}, "end, those over 0.1 Å from the start": {"H287": [0.33, 1.2, 0.07], "H286": [0.6, 0.82, -0.54], "O217": [-0.64, -1.51, 0.29], "Al224": [0.57, -1.66, 1.72], "O205": [-0.51, -0.32, 2.51], "Al174": [0.39, -2.4, -0.96], "Al218": [2.07, 2.18, -0.15], "Al209": [-2.23, -2.01, -0.1], "O169": [1.58, -2.3, 0.33], "O234": [-2.38, -1.41, -1.79], "O215": [1.55, 1.82, 2.42], "Al178": [-1.72, 3.22, 0.21], "O233": [-3.69, -1.01, 0.24], "O170": [-3.04, 2.14, 0.69], "O181": [-0.87, -3.65, -1.45], "O172": [0.0, -3.37, 2.37], "O238": [1.83, -3.53, -1.83], "Al283": [2.8, -3.55, -0.12], "O245": [0.86, -1.88, 4.65], "Al279": [3.53, -3.51, -3.16], "O180": [4.3, -3.81, -1.52]}}, "other_routes_in_r²SCAN": ["Its top lies 0.20 eV over the given one's."], "run_times": ["r²SCAN relaxation in our DFT code (285 atoms): 55 s on 16 vCPUs (AMD EPYC).", "r²SCAN single point with a search for lower states in our DFT code, 4 runs (285 to 286 atoms): 111 to 509 s each on 16 vCPUs (AMD EPYC, Intel Xeon).", "sketches of the reaction's routes from a model of springs: 4 s on 2 vCPUs (AMD EPYC).", "searches for saddles and their ends with a learned potential, and not DFT (286 atoms): 68 s on one shared H100.", "r²SCAN single point in our DFT code, 4 runs (286 atoms): 49 to 109 s each on 16 vCPUs (AMD EPYC, Intel Xeon).", "r²SCAN relaxation of a reaction's end in our DFT code, 6 runs (286 atoms): 64 to 352 s each on 16 vCPUs (AMD EPYC, AMD EPYC 9755, Intel Xeon).", "r²SCAN elastic band in our DFT code, 3 runs (286 atoms): 1,157 to 2,105 s each on 16 vCPUs (Intel Xeon, Intel Xeon 6975P-C).", "HSE06 relaxation in our DFT code (285 atoms): 322 s on 16 vCPUs (AMD EPYC).", "HSE06 single point with a search for lower states in our DFT code (285 atoms): 36 s on one H200.", "HSE06 relaxation of a reaction's end in our DFT code (286 atoms): 388 s on 16 vCPUs (Intel Xeon 6975P-C).", "HSE06 relaxation of a reaction's end in our DFT code (286 atoms): 17 s on one H100.", "HSE06 elastic band in our DFT code (286 atoms): 108 s on one H100.", "HSE06 single point with a search for lower states in our DFT code, 3 runs (286 atoms): 36 s each on one H100.", "HISS single point with a search for lower states in our DFT code, 3 runs (286 atoms): 49 to 51 s each on one H100.", "HISS single point with a search for lower states in our DFT code (285 atoms): 59 s on one H200.", "r²SCAN displacements of hydrogen in our DFT code, 3 runs (286 atoms): 630 to 803 s each on 16 vCPUs (Intel Xeon)."]}